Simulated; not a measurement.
{"formula": "RbCo2RhCl8", "space_group": "R-3", "property": "magnetic ground state among collinear orders", "method": {"name": "r²SCAN+U+rVV10 (U = 2.3 eV on Co)", "program": "dft", "known_error": "On oxides and halides with a U in our tests, it told rightly whether a magnet has a net moment or is an antiferromagnet in 158 of 184, missed measured ordered moments by 0.3 μB on average, and gave an order to 10 of 11 that really have none. Its competing phases and elements may have used any of our builds. Put on one zero, their energies agreed within 0.13 meV per atom in nine of ten, but about one magnetic run in fifty ended in another state."}, "notes": ["The moments are spins alone, and a site's is that within a sphere whose radius is about 0.4 of its atom's shortest bond.", "A label such as Cl1 counts that element's sites, in the structure's order.", "In our tests on five chlorides and bromides, the gap in r²SCAN with a U was up to 1.5 eV too narrow."], "caution": "Some of these results are doubtful; see the notes after them.", "structure": {"cell": {"a": 6.092, "c": 26.595}, "sites": [["Rb", "3a", 0, 0, 0], ["Co", "6c", 0, 0, 0.2403], ["Rh", "3b", 0, 0, 0.5], ["Cl", "6c", 0, 0, 0.3233], ["Cl", "18f", 0.0279, 0.3264, 0.5513]], "relaxed_in": "r²SCAN+U+rVV10 (U = 2.3 eV on Co)", "starting_structure": "a calculated one from the Alexandria database"}, "values": {"magnetic_order": "ferromagnetic", "kind_of_order_is_decided_in_this_method": false, "net_moment_μB_per_formula_unit": 6.0, "magnetisation_T": 0.25, "site_moments_μB": {"Co": 2.54, "Rh": 0.04, "Cl1": 0.07, "Cl2": 0.04}, "list_of_orders": [{"order": "parallel spins", "energy_meV_per_magnetic_atom": 0}, {"order": "spins opposed in 2/3 of the Co–Co pairs at 5.27 Å and 1/3 at 6.07 Å", "energy_meV_per_magnetic_atom": 0.1}, {"order": "spins opposed in none of the Co–Co pairs at 5.27 Å and all at 6.07 Å", "energy_meV_per_magnetic_atom": 0.2}, {"order": "spins opposed in 2/3 of the Co–Co pairs at 5.27 Å and 2/3 at 6.07 Å", "energy_meV_per_magnetic_atom": 0.2}, {"order": "spins opposed in all of the Co–Co pairs at 5.27 Å and none at 6.07 Å", "energy_meV_per_magnetic_atom": 0.2}]}, "ground_state": {"method": "r²SCAN+U+rVV10", "program": "dft", "energy_above_hull_meV_per_atom": 71}, "notes_on_the_results": {"notes": ["By their coarse meshes of k-points, the list's energies can be several meV off.", "The lowest orders that were compared lie within 1 meV per magnetic atom of each other, so in this method the crystal would order only below about 10 K, if at all, unless other pairs of spins couple more strongly.", "The magnetic order is undecided, since the lowest states are too close to rank with confidence. One of them has opposed spins and no net moment, and the values are for another.", "This is the lowest state found from 14 collinear starts. The list's distances and energies, per Co, are from rougher runs with fewer k-points, on the structure relaxed from parallel spins. With the full k-points, and relaxed only where that promised a gain, the best other state lies 0.2 meV per Co higher. In the rougher runs, an opposed order at +0.2 meV per Co has a gap in r²SCAN+U+rVV10 that is 0.10 eV wider than parallel spins'. The list leaves out further states, from +0.4 up.", "The electrons with a U may settle in several states, and this is the lowest that a search found in this cell."]}}